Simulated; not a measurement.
{"formula": "MnCoCuGe2", "space_group": "Pmma", "property": "altermagnetism and spin splitting", "method": {"name": "r²SCAN", "program": "dft", "known_error": "Its classing of a given order agreed with a second analysis for all 137 antiferromagnets in our tests, so it is as sure as the calculated order and structure."}, "notes": ["The remaining notes are on the crystal's structure and ground state.", "r²SCAN puts the magnetic metals Cr, Fe and Co too low in energy beside many of their compounds, so one that has been made can seem unstable, most of all where that element is among its competing phases.", "r²SCAN can give a metal moments that are too large, or that the real one lacks, and can choose the wrong order."], "structure": {"cell": {"a": 5.039, "b": 3.94, "c": 6.8}, "sites": [["Mn", "2e", 0.25, 0, 0.3371], ["Co", "2a", 0, 0, 0], ["Cu", "2d", 0, 0.5, 0.5], ["Ge", "2e", 0.25, 0, 0.7023], ["Ge", "2f", 0.25, 0.5, 0.1006]], "relaxed_in": "r²SCAN", "starting_structure": "a calculated one, made by putting other elements into a structure from the Materials Project or the Crystallography Open Database and relaxing it with the learned potential PET-OMat"}, "values": {"is_altermagnet": false, "largest_spin_moment_within_a_sphere_μB": 3.23}, "ground_state": {"method": "r²SCAN", "program": "dft", "energy_above_hull_meV_per_atom": 60, "magnetic_order": "antiferromagnetic"}, "notes_on_the_results": {"notes": ["In the calculated order, spins are parallel out to 5.18 Å, and opposed in all of the Mn–Mn pairs at 5.23 Å and in none at 6.40 Å. The real crystal's pattern can be another.", "It isn't an altermagnet, since a translation takes one spin's atoms to the other's, which makes the two spins' bands the same at every k-point. None of the orders that were searched is one."]}}